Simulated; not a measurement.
{"formula": "YCo2", "space_group": "Fd-3m", "property": "Bader charges", "method": {"name": "r²SCAN, with Bader's analysis of the density", "program": "our DFT code", "known_error": "In our tests on over 100 crystals, our DFT code's and VASP's mean charges of an element differed by 0.01 e in the median, and by about 0.3 e at most, in perchlorates, where our DFT code's match a calculation with all the electrons."}, "notes": ["A Bader charge is not an oxidation state: in a salt it's usually smaller, and in an alloy it also counts how the atoms share the space.", "Our own script averages the atoms' charges, and gives any maximum of the density on a bond between two like atoms of a non-metal or metalloid to those atoms.", "Electrons between the atoms, as in an electride, count as an atom's unless the density has a maximum there.", "The remaining notes are on the crystal's structure and ground state.", "r²SCAN puts the magnetic metals Cr, Fe and Co too low in energy beside many of their compounds, so one that has been made can seem unstable, most of all where that element is among its competing phases.", "r²SCAN can give a metal moments that are too large, or that the real one lacks, and can choose the wrong order."], "structure": {"origin_choice": 2, "cell": {"a": 7.173}, "sites": [["Y", "8a", 0.125, 0.125, 0.125], ["Co", "16d", 0.5, 0.5, 0.5]], "relaxed_in": "r²SCAN", "starting_structure": "a measured one from the Crystallography Open Database"}, "values": {"mean_charges_e": {"Y": 1.45, "Co": -0.73}, "mean_basin_volumes_Å3": {"Y": 14.5, "Co": 15.8}}, "ground_state": {"method": "r²SCAN", "program": "our DFT code", "energy_above_hull_meV_per_atom": 51, "magnetic_order": "ferromagnetic"}, "run_times": {"this_property": ["Our DFT code, r²SCAN single point with Bader charges (6 atoms, 1,024 k-points, spin-polarised): 24 s on 4 vCPUs (AMD EPYC)."]}}